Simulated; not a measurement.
{"formula": "C22H24N6O12Zn2", "space_group": "P-1", "property": "Bader charges", "method": {"name": "r²SCAN+rVV10, with Bader's analysis of the density", "program": "our DFT code", "known_error": "In our tests on over 100 crystals, our DFT code's and VASP's mean charges of an element differed by 0.01 e in the median, and by about 0.3 e at most, in perchlorates, where our DFT code's match a calculation with all the electrons."}, "notes": ["Sites are numbered by element in the order of the structure's list, and are given only where an element's atoms differ by 0.05 e or more.", "A Bader charge is not an oxidation state: in a salt it's usually smaller, and in an alloy it also counts how the atoms share the space.", "Our own script averages the atoms' charges, and gives any maximum of the density on a bond between two like atoms of a non-metal or metalloid to those atoms.", "The remaining notes are on the crystal's structure and ground state.", "The gap in r²SCAN+rVV10 is typically 20 to 30% too narrow, by our tests."], "values": {"mean_charges_e": {"N": -1.0, "H": 0.29, "Zn": 1.4, "C": 0.52, "O": -1.26}, "charges_of_unlike_sites_e": {"N1": -0.85, "N2": -1.36, "N3": -0.79, "H1": 0.1, "H2": 0.24, "H3": 0.07, "H4": 0.17, "H5": 0.12, "H6": 0.63, "H7": 0.63, "H8": 0.6, "H9": 0.09, "H10": 0.07, "H11": 0.1, "H12": 0.62, "C1": 0.34, "C2": 1.07, "C3": 1.09, "C4": 1.68, "C5": 1.72, "C6": -0.04, "C7": -0.02, "C8": -0.03, "C9": -0.02, "C10": -0.02, "C11": -0.05}, "mean_basin_volumes_Å3": {"N": 12.1, "H": 4.2, "Zn": 9.8, "C": 8.8, "O": 16.6}}, "structure": {"cell": {"a": 7.199, "b": 9.241, "c": 10.043, "alpha": 82, "beta": 70.67, "gamma": 73.05}, "sites": [["N", "2i", -0.0002, 0.2574, 0.346], ["N", "2i", 0.0134, 0.6567, 0.864], ["N", "2i", 0.1288, 0.1489, 0.2523], ["H", "2i", 0.0368, 0.6255, 0.0665], ["H", "2i", 0.1916, 0.5224, 0.6837], ["H", "2i", 0.1636, 0.9572, 0.9774], ["H", "2i", 0.2055, 0.1513, 0.0277], ["H", "2i", 0.2253, 0.4967, 0.9403], ["H", "2i", 0.2121, 0.9606, 0.3198], ["H", "2i", 0.2394, 0.9159, 0.4646], ["H", "2i", 0.2811, 0.2556, 0.7762], ["H", "2i", 0.3634, 0.723, 0.0679], ["H", "2i", 0.3835, 0.4672, 0.1038], ["H", "2i", 0.494, 0.8272, 0.5518], ["H", "2i", 0.4946, 0.7375, 0.2748], ["Zn", "2i", 0.0107, 0.7428, 0.4457], ["C", "2i", 0.0647, 0.5564, 0.9787], ["C", "2i", 0.0846, 0.6269, 0.7257], ["C", "2i", 0.1196, 0.204, 0.1269], ["C", "2i", 0.1883, 0.0501, 0.7079], ["C", "2i", 0.2729, 0.442, 0.3862], ["C", "2i", 0.2814, 0.8783, 0.9041], ["C", "2i", 0.3144, 0.9086, 0.759], ["C", "2i", 0.3909, 0.7451, 0.955], ["C", "2i", 0.4309, 0.3307, 0.2847], ["C", "2i", 0.4614, 0.8044, 0.6647], ["C", "2i", 0.4679, 0.3604, 0.1398], ["O", "2i", 0.0814, 0.1539, 0.79], ["O", "2i", 0.1938, 0.0604, 0.5781], ["O", "2i", 0.1945, 0.3952, 0.5103], ["O", "2i", 0.2283, 0.578, 0.3389], ["O", "2i", 0.2433, 0.8691, 0.3813], ["O", "2i", 0.3716, 0.3089, 0.7888]], "relaxed_in": "r²SCAN+rVV10", "starting_structure": "a measured one from the Crystallography Open Database"}, "ground_state": {"method": "r²SCAN+rVV10", "program": "our DFT code", "energy_above_hull_meV_per_atom": 180, "magnetic_order": "none"}, "notes_on_the_results": {"notes": ["The basins leave out 2% of the cell, where the density is under 0.001 electrons per bohr³."]}, "run_times": {"this_property": ["Our DFT code, r²SCAN+rVV10 single point with Bader charges (66 atoms, 80 k-points): 48 s on 16 vCPUs (AMD EPYC)."]}}